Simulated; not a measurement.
{"formula": "BaTi4O9", "space_group": "Pmmn", "property": "point defect", "of": {"defect": "Ti vacancy", "site": ["Ti", "4e", 0.25, 0.538, 0.695]}, "method": {"name": "HSE06 supercell at one k-point, with the atoms relaxed from where r²SCAN left them after a search in PBEsol, and corrected for its size, with r²SCAN's changes of energy in a larger supercell of 224 atoms", "program": "VASP 6.6.1, with our DFT code for the band gap and the permittivities, and pydefect 0.10.1 for the correction", "known_error": "This sort of defect wasn't checked systematically, but donors' levels deeper than 0.1 eV were 0.3 eV from measured ones on average, and anion vacancies' 0.5 eV; those tests had no larger supercell and no relaxation in the hybrid."}, "notes": ["Each charge's spin was chosen at a k-point that splits degenerate levels, and in PBEsol unless another came close there, so a higher one may be the true one. Only the nearest neighbours are listed, so longer bonds may be left out. An element's sites are numbered in the order in which the structure lists them.", "The remaining notes are on the crystal's structure and ground state.", "In a wide-gap oxide of Ti, V, Nb, Ta, Mo or W, the gap in r²SCAN is typically 0 to 15% below the measured edge of absorption, by our tests."], "caution": "Some of these results are doubtful; see the notes after them.", "values": {"host_band_gap_eV": 4.46, "stable_charges": null, "transition_levels": [{"charges": "+2/+1", "above_valence_band_eV": 0.27, "below_conduction_band_eV": 4.2}, {"charges": "+1/0", "above_valence_band_eV": 1.32, "below_conduction_band_eV": 3.14}, {"charges": "0/-1", "above_valence_band_eV": 1.91, "below_conduction_band_eV": 2.55}, {"charges": "-1/-4", "above_valence_band_eV": null, "below_conduction_band_eV": null}]}, "structure": {"origin_choice": 2, "cell": {"a": 3.786, "b": 14.571, "c": 6.323}, "sites": [["Ba", "2a", 0.25, 0.25, 0.2118], ["Ti", "4e", 0.25, 0.538, 0.695], ["Ti", "4e", 0.25, 0.6284, 0.248], ["O", "2b", 0.25, 0.75, 0.1604], ["O", "4e", 0.25, 0.0104, 0.3485], ["O", "4e", 0.25, 0.0994, 0.7593], ["O", "4e", 0.25, 0.5956, 0.938], ["O", "4e", 0.25, 0.6511, 0.5431]], "relaxed_in": "r²SCAN", "starting_structure": "a calculated one from the Materials Project"}, "ground_state": {"method": "r²SCAN", "program": "our DFT code", "energy_above_hull_meV_per_atom": 9, "magnetic_order": "none"}, "notes_on_the_results": {"notes": ["Charges from +2 to −4 were calculated, in a supercell of 112 atoms whose images lie 9.9 Å apart. There, at one mean-value k-point, away from Γ, VASP relaxed 127 defect structures with PBEsol, and then, with r²SCAN, the best at each charge that the defect held. A relaxation stops, often at its first step in the second functional, once it is predicted to gain under 4 meV more in the first or 8 meV in the second, and that gain is counted. One that runs out of steps may have up to 50 meV left. The size correction (after Kumagai and Oba) uses a static permittivity of 37 to 57 by axis. Each of two sites of Ti had its own search through the charges. The numbers here are for the site Ti1, on which the defect costs least in r²SCAN, to within 0.1 eV, in mid-gap.", "VASP then relaxed the perfect cell and seven of the defect's structures in HSE06, on the same lattice. The perfect cell's atoms moved by up to 0.03 Å, which gained 0.11 eV, and the defect's structures were given the same moves beforehand. The valence-band top is the perfect cell's highest level, moved by r²SCAN's step from its k-point to the true top. The gap of 4.46 eV is HSE06's by our DFT code on r²SCAN's structure, plus the 0.03 eV by which relaxing widened it at the cell's k-point.", "The study in r²SCAN has these doubts. The closed shell at a charge of −2 came out unstable beside a stable open one, from whose structure it wasn't started. So a lower form or spin of it may have been missed, and its energy and levels aren't settled. That charge may be the lowest in mid-gap, so the energy there isn't settled. The hybrid started only from its structures, so a level beside a charge of −2 isn't settled here either.", "With r²SCAN, VASP also relaxed the states that are stable or nearly so in a larger supercell, of 224 atoms whose images lie 14.7 Å apart, and corrected them likewise. That changed their energies by −0.12 eV at +2, −0.05 eV at +1, −0.07 eV at 0, −0.01 eV at −1, +0.11 eV at −2, +0.15 eV at −3 and +0.14 eV at −4. HSE06 wasn't run in that cell, and its energies at those charges are given the same changes.", "As the Fermi level rises through the gap, the defect's charge seems to go from +2 to +1, then 0, then −1, then −4. (+2/+1) lies 0.27 eV above the valence-band top and 4.20 eV below the conduction-band bottom. (+1/0) lies 1.32 eV above the valence-band top and 3.14 eV below the conduction-band bottom. (0/−1) lies 1.91 eV above the valence-band top and 2.55 eV below the conduction-band bottom. (−1/−4) isn't settled, and came out 2.16 eV above the valence-band top and 2.30 eV below the conduction-band bottom. It takes more than one electron at once (negative U), and there the charge −2 lies 0.13 eV higher and −3 lies 0.64 eV higher.", "Counting from the valence-band top, the study from r²SCAN's energies, in HSE06's gap of 4.43 eV on r²SCAN's structure, has (+2/+1) at 0.50 eV; (+1/0) at 1.24 eV; (0/−1) at 1.83 eV; (−1/−4) at 2.07 eV. Not all of that study's levels are settled.", "At a charge of −4, its 5 nearest O (at first 1.74 to 2.04 Å away) move by 0.1 to 0.5 Å outwards. At a charge of −1, with one unpaired electron and 94% of the atoms' spin on two O, one O atom nearby moves 1.6 Å, and then has 1 O at 1.31 Å. At a charge of 0, with two unpaired electrons and 96% of the atoms' spin on two O, its 5 nearest O (at first 1.74 to 2.04 Å away) move by up to 0.4 Å outwards and 0.7 Å inwards, and two O have formed a bond of 1.21 Å. At a charge of +1, with one unpaired electron and 86% of the atoms' spin on two O, one O atom nearby moves 1.5 Å, and then has 2 O at 1.30 to 1.38 Å. At a charge of +2, one O atom nearby moves 2.6 Å, into the empty site, and then has 2 O at 1.25 to 1.29 Å.", "At a charge of −2 it can rearrange, but the best such structure that was found misses being stable by 0.13 eV where it comes nearest: one O atom nearby moves 1.6 Å away from the site, and then has 1 O at 1.44 Å.", "The defect's own relaxation in HSE06 gained 0.17 eV at +2, 0.09 eV at +1, 0.13 eV at 0, 0.05 eV at −1, 0.09 eV at −2, 0.05 eV at −3 and 0.06 eV at −4.", "The following capture's numbers are only for information, and aren't settled, since one of its two states isn't counted as stable. At a charge of −2 the defect can capture a hole from the valence-band top, which frees 2.29 eV. Its luminescence isn't settled, since with the atoms held the charge of −1 didn't stay on the defect, so these numbers are only for information. The atoms then rearrange, by 13.0 amu^½ Å in mass-weighted distance, and give 2.13 eV to phonons, so the emission peaks at 0.17 eV. Of that relaxation, 0.24 eV is the correction for the cell's size, mostly for the ions' polarisation beyond it. The motion and its forces are only those within the cell. An atom moves by 1.5 Å or more, so that distance is too long if a like site lies nearer. By the forces that set off that motion, the phonons' mean energy is 26 meV, and so the Huang–Rhys factor is 82. That makes the band 0.55 eV wide at half its height in the cold, and 0.81 eV at 300 K. The two states' parabolas cross 0.00 eV up, which is the classical barrier to capture without light. Any error in HSE06's gap passes into these energies. This capture is at the level (−1/−2), 2.29 eV above the valence-band top and 2.17 eV below the conduction-band bottom. That isn't among the levels above, since the state at a charge of −2 misses being stable by 0.13 eV where it comes nearest. In that state, one O atom nearby moves 1.6 Å away from the site, and then has 1 O at 1.44 Å.", "At a charge of −2 or above, the vacancy's holes can bond the anions around it in many ways. So further starting structures brought those anions together, or moved one towards the empty site. The most promising new structures, if any, were also relaxed in r²SCAN, and count where it finds them clearly lower. A still lower one isn't ruled out. That near the valence-band top, and at so high a charge, (+2/+1) may not lie in the gap at all, given the error of the correction for the cell's size.", "The levels on the other site are only for information, and are from r²SCAN's energies in the first supercell, counted from HSE06's valence-band top. On Ti2 it costs 0.96 eV more in mid-gap, and has (+3/+1) at 1.40 eV; (+1/0) at 1.48 eV; (0/−2) at 1.85 eV; (−2/−4) at 1.89 eV.", "In the study in r²SCAN, the last hole at a charge of +2 is bound hardly more deeply, if at all, than one that traps itself in the perfect crystal, which gains 0.71 eV with its self-interaction avoided. So it may belong or pass to the host, and that charge may not be stable. In such a compound of Ti, HSE06's gap may be too wide as well as too narrow, and the levels' depths err with it."]}, "run_times": {"this_property": ["Our DFT code, r²SCAN single point (28 atoms, 24 k-points): 21 s on 4 vCPUs (AMD EPYC).", "Our DFT code, HSE06 single point with band energies (28 atoms, 18 k-points, bands at 8 k-points): 3.5 min on 16 vCPUs (AMD EPYC).", "Our DFT code, r²SCAN single point with band energies (28 atoms, 64 k-points, bands at 4 k-points): 36 s on 4 vCPUs (AMD EPYC).", "Our DFT code, r²SCAN DFPT Γ-point phonons, permittivity and Born charges with their ground state (28 atoms, 24 k-points, further k-points of its own for the field's response): 1.8 min on 16 vCPUs (Intel Xeon).", "pydefect, finite-size charge corrections, 128 runs: 2 to 4 s each on 4 vCPUs, summing to 5.8 min.", "Its runs, timed or not, include those on the perfect crystal, and the semilocal search for the defect's structures."]}}